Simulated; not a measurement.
{"formula": "CuGaP2Cl4", "space_group": "Ccce", "property": "orbital make-up of the electronic states", "method": {"name": "r²SCAN+rVV10, with Löwdin's projections of the states", "program": "our DFT code", "known_error": "In our tests on 61 crystals, our DFT code and VASP agreed within 0.05 eV on a centre and 1 point on a share nine times in ten, but another choice of orbitals often changes a share by 10 to 60% of itself, and typically moves a centre by 0.1 eV, or by 0.3 for an early metal's d and 0.7 for a metal's p."}, "notes": ["Our DFT code projects the states on free atoms' orbitals, made orthogonal by Löwdin's method, and our own script averages over energy, so counts and shares are approximate.", "A shell's centre is the mean energy of the middle 80% of its filled states, over all its element's atoms, and its marks are the means around their 10% and 90% points. Its count includes its share of the bonds, so a formally empty shell has one too.", "The shares of the highest filled and the lowest empty state are means over any states that are degenerate with them. Those within 0.3 eV can differ, since a flatter band nearby can outweigh that state.", "The rest of the states lies in shells that aren't named, such as most elements' outer s, or in no orbital, as between the atoms. Most metals' empty p shells aren't projected on, so their neighbours' counts and shares take in part of that weight.", "The remaining notes are on the crystal's structure and ground state.", "r²SCAN binds monovalent Cu in halides too weakly against divalent Cu and the metal, by 0.3 to 0.5 eV for each Cu atom in our tests against measurement. So it makes the real CuCl, CuBr and CuI unstable, and halides with less Cu too stable.", "r²SCAN+rVV10 puts Cu's and Ag's filled d levels too high, so such a compound's gap is typically 1 to 2 eV too narrow, and can close."], "structure": {"origin_choice": 2, "cell": {"a": 10.989, "b": 11.326, "c": 12.477}, "sites": [["Cu", "8f", 0, 0.0205, 0.25], ["Ga", "8h", 0.25, 0, 0.0672], ["P", "16i", 0.0768, 0.1887, 0.3181], ["Cl", "16i", 0.1358, 0.1136, 0.9729], ["Cl", "16i", 0.1378, 0.1108, 0.677]], "relaxed_in": "r²SCAN+rVV10", "starting_structure": "a measured one from the Crystallography Open Database"}, "values": {"filled_shells": {"Cu 3d": {"electrons_per_atom": 9.7, "centre_eV": -1.29, "lower_mark_eV": -3.3, "upper_mark_eV": -0.2}, "Ga 4s": {"electrons_per_atom": 0.9, "centre_eV": -8.9, "lower_mark_eV": -15.9, "upper_mark_eV": -6.0}, "Ga 4p": {"electrons_per_atom": 1.5, "centre_eV": null, "lower_mark_eV": null, "upper_mark_eV": -3.0}, "P 3p": {"electrons_per_atom": 3.2, "centre_eV": null, "lower_mark_eV": null, "upper_mark_eV": -0.4}, "Cl 3p": {"electrons_per_atom": 5.4, "centre_eV": -2.79, "lower_mark_eV": -4.9, "upper_mark_eV": -1.3}}, "shares_within_0.3_eV_of_the_valence_band_top_percent": {"Cu 3d": 54, "P 3p": 25, "Cl 3p": 15, "the rest": 4}, "shares_within_0.3_eV_of_the_conduction_band_bottom_percent": {"P 3p": 82, "Cu 3d": 6, "Cl 3p": 2, "Ga 4p": 1, "the rest": 9}, "shares_of_the_highest_filled_state_percent": {"Cu 3d": 53, "P 3p": 26, "Cl 3p": 16, "the rest": 5}, "shares_of_the_lowest_empty_state_percent": {"P 3p": 83, "Cu 3d": 6, "Cl 3p": 1, "Ga 4p": 1, "the rest": 10}}, "ground_state": {"method": "r²SCAN+rVV10", "program": "our DFT code", "energy_above_hull_meV_per_atom": 9, "magnetic_order": "none"}, "notes_on_the_results": {"notes": ["Part of Ga 4p lies far down, among the s bands, which pull its lower mark down to −15.8 eV, and can pull its centre too, which comes out at −8.07 eV, so neither is given as a value.", "Part of P 3p lies far down, among the s bands, which pull its lower mark down to −9.8 eV, and can pull its centre too, which comes out at −3.08 eV, so neither is given as a value.", "Energies are from the valence-band top, and states are counted down to −12 eV, or −17 for Ga 4s, Ga 4p, P 3p and Cl 3p. A shell may have gaps between its marks, so its centre is a mean and needn't be a level. Weight in a distant band can pull a mark far out, and the centre too."]}, "run_times": {"this_property": ["Our DFT code, r²SCAN+rVV10 single point with density of states (32 atoms, 48 k-points, 245-point k-mesh for the density of states): 69 s on 16 vCPUs (AMD EPYC)."]}}